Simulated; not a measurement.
{"formula": "Rb3Tl4Cl8", "space_group": "C2/m", "property": "magnetic ground state among collinear orders", "method": {"name": "r²SCAN+rVV10", "program": "dft", "known_error": "On insulators without a U in our tests, it told rightly whether a magnet has a net moment or is an antiferromagnet in 124 of 135, missed measured ordered moments by 0.4 μB on average, and gave an order to 9 of 22 that really have none. Its competing phases and elements may have used any of our builds. Put on one zero, their energies agreed within 0.13 meV per atom in nine of ten, but about one magnetic run in fifty ended in another state."}, "notes": ["The moments are spins alone, and a site's is that within a sphere whose radius is about 0.4 of its atom's shortest bond.", "A label such as Tl2 counts that element's sites, in the structure's order.", "The values with spin–orbit coupling rest on a further run, with no atom moved and the spins started along c. All the others leave it out."], "caution": "Some of these results are doubtful; see the notes after them.", "structure": {"cell": {"a": 12.821, "b": 12.836, "c": 9.004, "beta": 134.54}, "sites": [["Rb", "2a", 0, 0, 0], ["Rb", "4f", 0.25, 0.25, 0.5], ["Tl", "2b", 0, 0.5, 0], ["Tl", "2d", 0, 0.5, 0.5], ["Tl", "4e", 0.25, 0.25, 0], ["Cl", "4g", 0, 0.2515, 0], ["Cl", "4h", 0, 0.2771, 0.5], ["Cl", "4i", 0.2776, 0, 0.0525], ["Cl", "4i", 0.2802, 0, 0.5038]], "relaxed_in": "r²SCAN+rVV10", "starting_structure": "a calculated one from the Alexandria database"}, "values": {"magnetic_order": "antiferromagnetic", "kind_of_order_is_decided_in_this_method": true, "net_moment_μB_per_formula_unit": 0.0, "site_moments_μB": {"Tl2": [0.28, -0.28], "Cl2": [0.09, -0.09], "Cl3": [0.09, -0.09], "Cl4": [0.09, -0.09]}, "with_spin_orbit": {"sizes_of_spin_moments_μB": {"Tl": {"from": 0.0, "to": 0.28}}}, "without_it_on_the_same_k_points": {"sizes_of_spin_moments_μB": {"Tl": {"from": 0.0, "to": 0.28}}}, "list_of_orders": [{"order": "the ground state's order (spins opposed in all of the Tl2–Tl2 pairs at 9.00 Å and all at 9.07 Å)", "energy_meV_per_magnetic_atom": -3.2}, {"order": "spins opposed in none of the Tl2–Tl2 pairs at 9.00 Å and all at 9.07 Å", "energy_meV_per_magnetic_atom": -2.8}, {"order": "spins opposed in all of the Tl2–Tl2 pairs at 9.00 Å and none at 9.07 Å", "energy_meV_per_magnetic_atom": -2.3}, {"order": "spins opposed in none of the Tl2–Tl2 pairs at 9.00 Å and half at 9.07 Å", "energy_meV_per_magnetic_atom": -2.3}, {"order": "parallel spins", "energy_meV_per_magnetic_atom": 0}]}, "ground_state": {"method": "r²SCAN+rVV10", "program": "dft", "energy_above_hull_meV_per_atom": 79}, "notes_on_the_results": {"notes": ["By their coarse meshes of k-points, the list's energies can be several meV off.", "Spins are opposed in all of the Tl2–Tl2 pairs at 9.00 Å and in half at 9.07 Å. With its spins parallel, the net moment is 1.00 μB per formula unit, which counts the spin outside the spheres too.", "This is the lowest state found from seven collinear starts. The list's distances and energies, per magnetic atom, are from rougher runs with fewer k-points, on the structure relaxed from parallel spins. With the full k-points, and relaxed only where that promised a gain, this state lies 3.2 meV per magnetic atom below parallel spins. Relaxing this order promised next to no gain, so its structure is the one to which the parallel start relaxed. The list leaves out further states, from −2.0 up. The atoms that count as magnetic here are 1/4 of the Tl.", "The ground state's band edges weren't searched for again with spin–orbit coupling, so its gap with that may be too wide.", "In r²SCAN+rVV10, a gap as narrow as this crystal's is often half the real one, or less."]}}